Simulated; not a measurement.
{"material": "amorphous Lu₂Zr₂O₇ on SiGe", "family": "amorphous insulators on silicon, germanium and other cubic channels", "design": {"channel": "SiGe", "host": "Lu", "guest": "Zr", "share": 0.5, "nitrogen": 0}, "what": "one cell of amorphous Lu₂Zr₂O₇", "formula": "Lu18Zr18O63", "method": "Quenched from the melt with the learned potential PET-MAD, which also gave the vibrations, and relaxed with its cell in r²SCAN (our DFT code). The gap with vibrations is from one snapshot, so its difference from the gap at rest is noisy. A gap is at Γ. It passes over one filled level for every 20 anions, and up to as many empty ones that are spread over fewer than ten atoms. The optical permittivity is from r²SCAN in VASP.", "check_against_measurements": {"summary": "This method failed its check, against internal photoemission from one group on 12 channels and photoemission from seven groups on silicon. Between channels, a change in the insulator's conduction edge over the channel's valence edge was 0.68 eV off (root mean square), where 0.5 was allowed and predicting no change gives 0.70. A change of insulator was 0.69 eV off for electrons, against 0.64, and 0.87 for holes, against 0.92. Without silica, both were about twice as far off as predicting no change. Against internal photoemission, the conduction edges of insulators other than silica lay 0.5 eV too low on silicon, on average, and 0.5 eV too high on germanium. Barriers for holes were 0.7 eV too high on average, and Al₂O₃'s and HfO₂'s on silicon 0.9 to 2.3 eV too high. Nine of the alloy channels weren't compared, SiGe among them. The channel's gap, which the barrier for electrons subtracts, is unchecked, as are the density, the permittivity and the bonds.", "properties": {}}, "caveats": ["By our own rule, a cell is partly crystallised if its cations' strongest Bragg peak is over half a perfect crystal's. Glassy ones have 0.15 to 0.4 of it, and some lie between.", "The hybrid's gaps of these glasses can miss those of real films by about 2 eV either way. Silica's is 9.9 eV against a measured 8.9 (Afanas'ev and Stesmans, 2000)."], "quench_ps": 14.4, "partly_crystallised": false, "density_g_cm3": 7.198, "optical_permittivity_zz": 4.05, "gap_ev": {"r2scan": 4.242, "hse06": 5.434, "dielectric_dependent_pbe0": 6.155, "dielectric_dependent_pbe0_with_vibrations": 5.937}, "cations": {"Lu": {"anions_around": 6.722, "median_bond_angstrom": 2.247}, "Zr": {"anions_around": 6.222, "median_bond_angstrom": 2.123}}, "largest_force_left_ev_angstrom": 0.051, "structure_from_learned_potential": {"lattice_angstrom": [[11.019, 0.0, 0.0], [0.0, 11.019, 0.0], [0.0, 0.0, 11.019]], "sites_fractional": [["Zr", 0.3102, 0.6848, 0.4038], ["Zr", 0.8296, 0.4123, 0.7275], ["O", 0.6699, 0.872, 0.1196], ["Lu", 0.0842, 0.4956, 0.9252], ["Lu", 0.0232, 0.2243, 0.5592], ["O", 0.895, 0.2227, 0.3964], ["Zr", 0.5361, 0.0496, 0.4454], ["Lu", 0.8033, 0.8371, 0.2649], ["O", 0.8099, 0.4401, 0.313], ["O", 0.9878, 0.682, 0.9223], ["Zr", 0.5523, 0.7334, 0.1411], ["O", 0.5026, 0.3612, 0.8065], ["O", 0.6823, 0.6665, 0.2563], ["Lu", 0.316, 0.7291, 0.9589], ["O", 0.5668, 0.1064, 0.0713], ["O", 0.6568, 0.7816, 0.6138], ["O", 0.7844, 0.1559, 0.1425], ["Zr", 0.3391, 0.4595, 0.1226], ["O", 0.175, 0.0843, 0.4875], ["O", 0.4398, 0.6621, 0.5402], ["Lu", 0.1054, 0.6481, 0.1953], ["Zr", 0.2694, 0.5664, 0.6776], ["O", 0.1612, 0.8144, 0.0846], ["O", 0.2697, 0.0749, 0.0352], ["O", 0.9659, 0.8036, 0.587], ["O", 0.734, 0.3786, 0.0914], ["O", 0.9027, 0.9626, 0.1319], ["O", 0.2826, 0.5625, 0.2763], ["Lu", 0.4812, 0.7967, 0.687], ["O", 0.47, 0.7381, 0.3141], ["Zr", 0.8102, 0.6644, 0.8645], ["O", 0.9337, 0.2685, 0.7273], ["Lu", 0.9404, 0.6215, 0.5181], ["O", 0.0649, 0.9297, 0.8735], ["Lu", 0.0817, 0.916, 0.4803], ["Zr", 0.301, 0.0511, 0.6368], ["Zr", 0.8707, 0.2795, 0.9949], ["Zr", 0.9886, 0.8457, 0.0169], ["O", 0.031, 0.5789, 0.3574], ["Lu", 0.4363, 0.0168, 0.9433], ["O", 0.9559, 0.0433, 0.6179], ["O", 0.8051, 0.7316, 0.4363], ["Zr", 0.2709, 0.1951, 0.3775], ["Zr", 0.1706, 0.2181, 0.0815], ["Lu", 0.3106, 0.3051, 0.7874], ["Zr", 0.6205, 0.6998, 0.4414], ["O", 0.1403, 0.3162, 0.432], ["O", 0.8948, 0.4167, 0.5424], ["O", 0.8649, 0.1065, 0.9263], ["O", 0.2004, 0.6692, 0.8142], ["O", 0.394, 0.1751, 0.517], ["O", 0.393, 0.0619, 0.3061], ["O", 0.1813, 0.6516, 0.545], ["O", 0.1335, 0.087, 0.2444], ["O", 0.4359, 0.6139, 0.7661], ["O", 0.266, 0.3079, 0.2172], ["Zr", 0.7422, 0.3484, 0.4478], ["Lu", 0.6085, 0.183, 0.7474], ["O", 0.8166, 0.8433, 0.9118], ["O", 0.27, 0.3509, 0.9821], ["Zr", 0.6204, 0.2442, 0.1715], ["O", 0.0541, 0.2609, 0.941], ["O", 0.9022, 0.5957, 0.7127], ["O", 0.6215, 0.0175, 0.8597], ["O", 0.1688, 0.439, 0.7575], ["O", 0.7248, 0.2959, 0.8678], ["O", 0.6196, 0.2269, 0.3557], ["O", 0.8872, 0.4591, 0.9091], ["O", 0.7012, 0.6239, 0.012], ["O", 0.6589, 0.079, 0.5819], ["O", 0.4553, 0.6022, 0.0482], ["O", 0.5004, 0.3691, 0.1073], ["O", 0.1784, 0.1744, 0.7106], ["O", 0.4167, 0.8554, 0.0843], ["O", 0.6796, 0.5404, 0.7816], ["O", 0.675, 0.339, 0.6294], ["O", 0.9139, 0.9619, 0.3788], ["Lu", 0.0751, 0.7916, 0.7432], ["Lu", 0.7958, 0.9233, 0.551], ["O", 0.2038, 0.8201, 0.3421], ["O", 0.9255, 0.7254, 0.1609], ["O", 0.009, 0.4876, 0.129], ["O", 0.2177, 0.5768, 0.0445], ["Lu", 0.0067, 0.3941, 0.312], ["O", 0.6531, 0.9137, 0.3923], ["Lu", 0.2757, 0.9455, 0.1945], ["Lu", 0.6072, 0.4512, 0.9509], ["Zr", 0.5384, 0.4853, 0.6592], ["Lu", 0.0137, 0.1032, 0.8011], ["O", 0.3858, 0.8677, 0.8362], ["O", 0.6361, 0.5182, 0.4902], ["O", 0.3717, 0.4207, 0.6216], ["O", 0.1973, 0.9003, 0.641], ["Lu", 0.8194, 0.5533, 0.1564], ["O", 0.4365, 0.9388, 0.557], ["O", 0.4109, 0.1279, 0.7766], ["Zr", 0.7291, 0.007, 0.0049], ["Zr", 0.938, 0.1039, 0.2546], ["O", 0.9964, 0.2545, 0.162]]}, "structure_after_r2scan": {"lattice_angstrom": [[10.915, -0.015, 0.191], [-0.015, 10.997, -0.129], [0.191, -0.129, 11.152]], "sites_fractional": [["Zr", 0.3013, 0.685, 0.405], ["Zr", 0.8345, 0.4129, 0.7326], ["O", 0.6693, 0.8697, 0.1245], ["Lu", 0.0879, 0.5024, 0.9281], ["Lu", 0.0212, 0.2287, 0.559], ["O", 0.8974, 0.225, 0.3974], ["Zr", 0.5378, 0.0555, 0.4406], ["Lu", 0.8023, 0.8372, 0.2641], ["O", 0.8207, 0.4475, 0.3225], ["O", 0.9872, 0.6808, 0.9257], ["Zr", 0.5527, 0.7301, 0.1438], ["O", 0.5027, 0.362, 0.8136], ["O", 0.6802, 0.6622, 0.2578], ["Lu", 0.3342, 0.7169, 0.9457], ["O", 0.5638, 0.1034, 0.0689], ["O", 0.6495, 0.7833, 0.608], ["O", 0.7806, 0.1508, 0.143], ["Zr", 0.3372, 0.4586, 0.1223], ["O", 0.1731, 0.0873, 0.4829], ["O", 0.4268, 0.663, 0.5388], ["Lu", 0.1088, 0.6565, 0.1961], ["Zr", 0.2696, 0.5636, 0.6756], ["O", 0.1602, 0.8203, 0.0846], ["O", 0.2719, 0.0735, 0.0374], ["O", 0.9582, 0.806, 0.5874], ["O", 0.734, 0.3747, 0.0978], ["O", 0.9043, 0.9627, 0.1311], ["O", 0.2854, 0.5627, 0.2749], ["Lu", 0.4711, 0.8026, 0.6753], ["O", 0.4666, 0.7371, 0.3168], ["Zr", 0.8104, 0.6642, 0.8717], ["O", 0.9349, 0.2674, 0.7313], ["Lu", 0.9347, 0.6212, 0.5169], ["O", 0.06, 0.9246, 0.866], ["Lu", 0.0757, 0.9204, 0.4806], ["Zr", 0.299, 0.0575, 0.6277], ["Zr", 0.8713, 0.2753, 0.9928], ["Zr", 0.9943, 0.8458, 0.0156], ["O", 0.0427, 0.5838, 0.3615], ["Lu", 0.4355, 0.0166, 0.9364], ["O", 0.9526, 0.0464, 0.613], ["O", 0.8029, 0.7312, 0.4323], ["Zr", 0.2698, 0.1976, 0.3729], ["Zr", 0.1682, 0.2168, 0.0798], ["Lu", 0.3094, 0.305, 0.7903], ["Zr", 0.6168, 0.6951, 0.439], ["O", 0.1449, 0.3221, 0.4365], ["O", 0.8983, 0.4158, 0.5476], ["O", 0.8617, 0.103, 0.9234], ["O", 0.1992, 0.6657, 0.8154], ["O", 0.3915, 0.1787, 0.51], ["O", 0.3978, 0.0668, 0.2992], ["O", 0.1736, 0.6536, 0.5561], ["O", 0.1323, 0.0909, 0.2435], ["O", 0.4339, 0.6192, 0.7669], ["O", 0.2533, 0.3129, 0.2166], ["Zr", 0.746, 0.3501, 0.4509], ["Lu", 0.6112, 0.183, 0.7492], ["O", 0.8118, 0.8419, 0.9155], ["O", 0.267, 0.3514, 0.9829], ["Zr", 0.6161, 0.2388, 0.1743], ["O", 0.0563, 0.2477, 0.939], ["O", 0.9074, 0.5976, 0.7162], ["O", 0.6244, 0.0186, 0.8575], ["O", 0.1688, 0.4371, 0.7595], ["O", 0.726, 0.2963, 0.8702], ["O", 0.6231, 0.2289, 0.3572], ["O", 0.8914, 0.4561, 0.9136], ["O", 0.7049, 0.6214, 0.02], ["O", 0.656, 0.0831, 0.5789], ["O", 0.4636, 0.594, 0.0444], ["O", 0.4971, 0.3637, 0.1128], ["O", 0.1766, 0.1773, 0.7079], ["O", 0.4195, 0.8486, 0.0779], ["O", 0.6813, 0.5403, 0.7904], ["O", 0.6796, 0.3403, 0.6335], ["O", 0.9125, 0.9626, 0.3763], ["Lu", 0.0753, 0.7833, 0.7343], ["Lu", 0.7894, 0.9245, 0.5475], ["O", 0.2005, 0.8207, 0.3395], ["O", 0.9274, 0.724, 0.1613], ["O", 0.0169, 0.4892, 0.1318], ["O", 0.2239, 0.5825, 0.0446], ["Lu", 0.0193, 0.3969, 0.3104], ["O", 0.6521, 0.9151, 0.391], ["Lu", 0.2784, 0.9455, 0.1911], ["Lu", 0.6094, 0.4475, 0.9596], ["Zr", 0.5438, 0.4838, 0.6705], ["Lu", 0.0131, 0.0974, 0.7951], ["O", 0.3845, 0.8669, 0.8333], ["O", 0.635, 0.5181, 0.4969], ["O", 0.3787, 0.4176, 0.6292], ["O", 0.1944, 0.9049, 0.6366], ["Lu", 0.8232, 0.5485, 0.1595], ["O", 0.4345, 0.9426, 0.549], ["O", 0.4105, 0.1268, 0.7713], ["Zr", 0.7267, 0.003, 0.0048], ["Zr", 0.9361, 0.1049, 0.2534], ["O", 0.9919, 0.2549, 0.1597]]}, "run_times": ["r²SCAN and HSE06 on the channel's crystal in our DFT code (8 atoms): 40 s on 16 vCPUs (AMD EPYC).", "melt, quench and vibrations of the glass with PET-MAD, 6 runs (99 atoms): 1,345 to 3,132 s each on 4 vCPUs (AMD EPYC, Intel Xeon).", "r²SCAN relaxation of the glass in our DFT code, 6 runs (99 atoms): 239 to 642 s each on 16 vCPUs (AMD EPYC, Intel Xeon).", "levels of the glass in our DFT code, once with HSE06 and twice with dielectric-dependent PBE0, 6 runs (99 atoms): 578 to 1,385 s each on 16 vCPUs (AMD EPYC, Intel Xeon).", "melt and quench of the insulator on the channel with PET-MAD, 10 runs (214 atoms): 534 to 3,500 s each on 16 vCPUs (AMD EPYC, Intel Xeon).", "r²SCAN relaxation of the stack in our DFT code, 10 runs (214 atoms): 183 to 597 s each on 16 vCPUs (AMD EPYC, Intel Xeon)."]}